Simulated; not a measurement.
{"formula": "NiF2", "space_group": "P4_2/mnm", "property": "relaxed structure and formation energy", "method": {"name": "r²SCAN+U (U = 2.4 eV on Ni)", "program": "dft", "known_error": "On oxides and halides with a U in our tests, it missed measured formation enthalpies by 0.03 eV per atom and volumes by 1% on average. Its competing phases and elements may have used one too. Put on one zero, their energies agreed within 0.13 meV per atom in nine of ten, but about one magnetic run in fifty ended in another state."}, "notes": ["A learned potential took the relaxation's first steps, and DFT finished it. No distortion of lower symmetry was looked for, except any that an order of spins or orbitals brings, so the crystal may be unstable against one.", "The hull is built from a list of measured and predicted phases of these elements, in the same method. Most of those were relaxed by a learned potential and then loosely by DFT, which in a few left the potential's cell as it was.", "The energies of the metals with a U, and of O₂, F₂ and Cl₂, each have a shift that is fitted to measured formation enthalpies.", "In our tests on fluorides of Cr and Co, the method favoured the metal's higher valence by about 0.2 eV per metal atom, which bears on the energy above the hull.", "The formation energy is relative to Ni's fitted energy and F₂'s fitted energy.", "In our tests on five chlorides and bromides, the gap in r²SCAN with a U was up to 1.5 eV too narrow. We have tested no fluoride, whose gap may be several eV too narrow.", "r²SCAN+U can choose the wrong magnetic order, or give one to a crystal that really has none."], "caution": "Some of these results are doubtful; see the notes after them.", "structure": {"cell": {"a": 4.663, "c": 3.073}, "sites": [["Ni", "2a", 0, 0, 0], ["F", "4f", 0.303, 0.303, 0]], "relaxed_in": "r²SCAN+U (U = 2.4 eV on Ni)", "before_relaxation": {"source": "a calculated one from the Materials Project", "space_group": "Pnnm", "cell": {"a": 4.585, "b": 4.676, "c": 3.08}, "sites": [["Ni", "2a", 0, 0, 0], ["F", "4g", 0.2879, 0.3192, 0]]}}, "values": {"formation_energy_eV_per_atom": -2.309, "energy_above_hull_meV_per_atom": 0, "band_gap_eV": 4.77, "gap_is_direct": true, "least_direct_gap_eV": 4.77, "density_g_per_cm3": 4.81, "volume_Å3_per_atom": 11.14, "magnetic_order": "antiferromagnetic", "kind_of_order_is_decided_in_this_method": true, "net_moment_μB_per_formula_unit": 0.0, "dimensions_of_bonding": 3, "is_polar": false, "nearest_neighbours_Å": {"Ni–F": 2.0}, "neighbours": {"Ni": "6 F (2 at 2.00 and 4 at 2.01 Å) [NiF₆ octahedron, angles 80 to 100°]", "F": "3 Ni (1 at 2.00 and 2 at 2.01 Å)"}, "shortest_distances_of_other_pairs_Å": {"Ni–Ni": 3.07}, "lowest_mixture_of_other_formulas": [{"formula": "NiF3", "space_group": "R-3", "share_of_atoms": 0.889, "formation_energy_eV_per_atom": -1.849, "structure_is_from": "the Materials Project"}, {"formula": "Ni", "share_of_atoms": 0.111}], "energy_above_that_mixture_meV_per_atom": -665}, "measured": ["Measured at an unlisted temperature: a = 4.650 Å and c = 3.084 Å (Costa et al., Acta Crystallographica B, 1993; COD 2100985). The relaxed volume is 0.2% larger. In the measured cell, the relaxed fractional coordinates put every atom within 0.01 Å of its measured place.", "The measured enthalpy of formation is −2.269 eV per atom, at 298 K, by fluorine bomb calorimetry, taken here to be of the form with space group P4_2/mnm (quoted by Leonidov and O'Hare, Pure and Applied Chemistry, 1992).", "The measured magnetic order is antiferromagnetic, with canted moments, at low temperature (quoted by Hutchings et al., Physical Review B, 1970).", "The measured ordered moment of its Ni atoms is 1.99 μB, at a low temperature (quoted by Chatterji and Hansen, arXiv:1106.1349, 2011).", "The measured Néel temperature is 73 K, on a bulk sample (quoted by Van Haren et al., arXiv:2209.00155, 2022).", "The measured direction of the moments is in the basal plane (quoted by Antunes Corrêa and Výborný, arXiv:1805.11339, 2018).", "The measured bulk modulus is 119.7 GPa, at room temperature, from the elastic constants (assessed by Jones, thesis, 1976).", "The measured isotropic shear modulus is 45.2 GPa, at room temperature, from the elastic constants (assessed by Jones, thesis, 1976). In a magnet, the spins and their domains can soften a measured modulus.", "The measured Debye temperature is 459 K, from room-temperature elastic constants, on a single crystal (assessed by Jones, thesis, 1976).", "The measured heat capacity is 21.37 J/(K·mol of atoms), at 298.15 K (quoted by the CRC Handbook of Chemistry and Physics, 2000).", "The measured standard entropy is 24.53 J/(K·mol of atoms), at 298.15 K (quoted by the CRC Handbook of Chemistry and Physics, 2000).", "A measured enthalpy of formation is usually for about 298 K, and from the elements in their standard states. It includes zero-point motion and the heat that the compound and its elements take up from 0 K, which a calculated formation energy leaves out.", "A real order can be non-collinear, or repeat over a longer distance than any of the few arrangements that are calculated.", "An ordered moment that is measured by neutrons includes the orbital part, and in an antiferromagnet is lowered by zero-point fluctuations of the spins, while a calculated one is the spin within a sphere.", "Measured: band gap 9.0 eV.", "Measured: density 4.7 g/cm³ (tetragonal).", "Measured: density 4.72 g/cm³ (pycnometry in benzene).", "Measured: formation enthalpy -652 kJ/mol (rutile).", "Measured: formation enthalpy -657 kJ/mol (tetragonal, 298 K).", "Measured: formation enthalpy -651.5 kJ/mol, or -2.251 eV/atom (298 K).", "Measured: volume 11.11 Å³/atom (diffraction).", "Measured: volume 11.12 Å³/atom (diffraction)."], "notes_on_the_results": {"notes": ["The crystal's relaxation began in space group Pnnm with 6 atoms in the primitive cell, and ended within 0.03 Å of the higher symmetry of space group P4_2/mnm.", "Through its 6 F, Ni shares edges with 2 Ni, and corners with 8 Ni (Ni–F–Ni 130°).", "Another structure of this formula, one from the Materials Project in space group Pnnm, is level with the crystal, and has nearly the same volume.", "The relaxed crystal is itself among the listed phases, one from the Materials Project, and the Materials Project or the COD lists a sample in its space group.", "The lowest calculated mixture of competing phases rests on the fitted energy of Ni, with which that metal's compounds are usually off by 0.1 eV for each of its atoms, and seldom by over 0.3. Alloys and other metal-rich compounds of Ni are left out in r²SCAN+U, and one of them might lower the mixture.", "Occupations of the d shells' natural orbitals, out of 1 for each spin, with U = 2.4 eV on Ni: Ni, majority 1.00 × 5 and minority 1.00 × 3, 0.10 × 2.", "The band gap is direct, at M. The valence bands are as high at Γ, to within 0.01 eV."]}, "run_times": {"relaxation_and_ground_state": ["The learned potential PET-OMat, first guess at the structure, which DFT may not use (6 atoms): 11 s on 4 vCPUs (AMD EPYC).", "r²SCAN+U single point, 11 runs: from 3 s (6 atoms, 128 k-points, light settings) to 20 s (24 atoms, 32 k-points, spin-polarised, light settings) on 4 vCPUs (AMD EPYC), summing to 99 s.", "r²SCAN+U relaxation, 2 runs (6 atoms, 128 k-points, spin-polarised): 11 s (8 steps) and 14 s (9 steps) on 4 vCPUs (AMD EPYC).", "r²SCAN+U relaxation, 2 runs (6 atoms, 540 k-points, spin-polarised, 2 steps): 7 to 8 s each on 16 vCPUs (AMD EPYC).", "r²SCAN+U single point with band energies (6 atoms, 540 k-points, bands at 253 k-points, spin-polarised): 10 s on 16 vCPUs (AMD EPYC).", "r²SCAN+U single point with band energies, 3 runs (6 atoms, 540 k-points, spin-polarised): from 13 s (bands at 12 k-points) to 16 s (bands at 49 k-points) on 4 vCPUs (AMD EPYC), summing to 44 s.", "Together these used 19 vCPU-minutes."]}}